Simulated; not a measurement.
{"formula": "C11H16BrClNOPt", "space_group": "P-1", "property": "band gap", "method": {"name": "HSE06, without phonons or spin–orbit coupling, but for the values that name the coupling", "program": "dft", "known_error": ""}, "notes": ["If this gap lies between the filled and the empty d levels of Pt, excitations within that shell can absorb light far below it.", "The change that spin–orbit coupling makes to the gap is from HSE06 made self-consistent with it.", "Coordinates of k are in the reciprocal axes of the conventional cell."], "structure": {"cell": {"a": 8.252, "b": 8.35, "c": 10.678, "alpha": 102.68, "beta": 92.36, "gamma": 114.28}, "sites": [["N", "2i", 0.2192, 0.0844, 0.343], ["H", "2i", 0.0439, 0.7091, 0.5598], ["H", "2i", 0.0679, 0.7101, 0.7966], ["H", "2i", 0.1027, 0.1556, 0.062], ["H", "2i", 0.1437, 0.1599, 0.5204], ["H", "2i", 0.1345, 0.517, 0.9196], ["H", "2i", 0.1524, 0.224, 0.8659], ["H", "2i", 0.1851, 0.4761, 0.0682], ["H", "2i", 0.2342, 0.5739, 0.5288], ["H", "2i", 0.2783, 0.4198, 0.721], ["H", "2i", 0.3068, 0.1225, 0.6783], ["H", "2i", 0.3387, 0.769, 0.6634], ["H", "2i", 0.3563, 0.6295, 1.0038], ["H", "2i", 0.3624, 0.3175, 0.9648], ["H", "2i", 0.4447, 0.623, 0.6119], ["H", "2i", 0.4903, 0.5284, 0.819], ["H", "2i", 0.4752, 0.7581, 0.2293], ["Pt", "2i", 0.3514, 0.9473, 0.4251], ["C", "2i", 0.0117, 0.2318, 0.2428], ["C", "2i", 0.0244, 0.2333, 0.3731], ["C", "2i", 0.1057, 0.1576, 0.1636], ["C", "2i", 0.1293, 0.1598, 0.4192], ["C", "2i", 0.207, 0.086, 0.2184], ["C", "2i", 0.2355, 0.5004, 0.9779], ["C", "2i", 0.2774, 0.3487, 0.9016], ["C", "2i", 0.3624, 0.6848, 0.5795], ["C", "2i", 0.3694, 0.399, 0.7861], ["C", "2i", 0.4224, 0.2563, 0.712], ["C", "2i", 0.4546, 0.7936, 0.4872], ["O", "2i", 0.4959, 0.3155, 0.6015], ["Br", "2i", 0.3343, 0.9844, 0.1095], ["Cl", "2i", 0.0947, 0.6796, 0.3138]], "relaxed_in": "r²SCAN+rVV10", "starting_structure": "a measured one from the Crystallography Open Database"}, "values": {"band_gap_eV": 3.54, "gap_type": "direct", "valence_top_at": "zone-boundary point k = (0, 0.5, −0.5)", "conduction_bottom_at": "zone-boundary point k = (0, 0.5, −0.5)", "least_direct_gap_eV": 3.54, "band_gap_with_spin_orbit_eV": 3.4, "least_direct_gap_with_spin_orbit_eV": 3.4}, "ground_state": {"method": "r²SCAN+rVV10", "program": "dft", "energy_above_hull_meV_per_atom": 197, "band_gap_eV": 2.6, "band_gap_with_spin_orbit_eV": 2.41, "magnetic_order": "none"}, "run_times": {"this_property": ["HSE06 single point with band energies, 2 runs (64 atoms): 27 s (8 k-points, bands at 2 k-points) and 57 s (18 k-points, bands at 6 k-points) on 32 vCPUs (Intel Xeon).", "HSE06+SOC single point with band energies (64 atoms, 8 k-points, bands at 2 k-points): 3.7 min on 32 vCPUs (Intel Xeon).", "Together these used 2.7 vCPU-hours."]}}